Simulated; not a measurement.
{"formula": "Cu3Se2", "space_group": "P-42_1m", "property": "a calculation that gave no result", "of": {"calculation": "magnetocrystalline anisotropy", "settings": {"functional": "r2SCAN", "self-consistent": false}}, "method": {"name": "magnetocrystalline anisotropy, for the crystal as relaxed in r²SCAN", "program": "dft"}, "caution": "The crystal's structure or ground state is in some doubt; see the notes after the results.", "structure": {"cell": {"a": 6.336, "c": 4.32}, "sites": [["Cu", "2a", 0, 0, 0], ["Cu", "4e", 0.145, 0.645, 0.2396], ["Se", "4e", 0.2697, 0.7697, 0.7356]], "relaxed_in": "r²SCAN", "starting_structure": "a measured one from the Crystallography Open Database"}, "ground_state": {"method": "r²SCAN", "program": "dft", "energy_above_hull_meV_per_atom": 0, "magnetic_order": "ferromagnetic", "kind_of_order_is_decided_in_this_method": false}, "notes_on_the_results": {"notes": ["The anisotropy is not settled, since in r²SCAN the moments shrink to 0.08 μB or less, from 0.12 in the ground state.", "The remaining notes are on the crystal's structure and ground state.", "The magnetic order is undecided, since the lowest states are too close to rank with confidence. DFT often gives a metal weak moments that the real one lacks, so this one's may not be real."]}, "run_times": {"this_calculation": ["r²SCAN single point with force-theorem magnetic anisotropy (10 atoms, 250 k-points, spin-polarised): 3.2 min on 4 vCPUs (AMD EPYC)."]}}